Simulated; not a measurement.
{"step": "CH2CH* → CH2* + CH*", "face": "tetragonal MoSi₂(112)", "about": "Part of a network of reactions for the thermal atomic layer deposition of MoSi2 on itself. The slab was cut from the crystal at rev-vdW-DF2's lattice (a = 3.215, c = 7.867 Å), and is 8.3 Å thick, with its lowest 57% of atoms held and Si outermost. In rev-vdW-DF2 it had the lowest surface energy of 19 endings of 9 low-index faces that aren't polar, each in its smallest cell, at chemical potentials midway between those of the film's equilibria with its two neighbouring solids. In rev-vdW-DF2's tests of this slab with Cl, CO and an adatom, a finer k-mesh than the energies' moved an energy of adsorption by up to 0.02 eV (1.8%), a wider cell (where the site was the same) by 0.03 eV (2.3%), and more held layers by 0.09 eV (7.4%), where the percentages are of those energies' mean size. Its outer atoms shift off their symmetric places, in patterns that lie within 0.02 eV a cell of one another. The film is taken to be this form of the crystal, though it may grow in another, or be amorphous.", "method": "Plane-wave PAW DFT in our DFT code. rev-vdW-DF2 made the structures and vibrations, from starts that learned potentials proposed, and r²SCAN+rVV10, optB88-vdW and RPBE are single points on those structures. optB88-vdW is close kin to rev-vdW-DF2, so their agreement shows little, and RPBE has no dispersion, so it binds large fragments too weakly. A star marks what is adsorbed. Each fragment is alone in its cell on a clean face, where a film that grows is crowded and rough. Energies are electronic, with no zero-point energy unless they say so. The slab is Mo24Si60, with its lowest 48 atoms held, in a cell of 1.24 nm² by 25 Å, with a dipole correction. Its k-mesh is 2×2 shifted for structures and 3×3 for energies, which are extrapolated from a Gaussian smearing of 0.2 eV. Each energy had a search for lower electronic states. rev-vdW-DF2's also tested for a magnet, and the other methods have spin only where it found one. Wavenumbers are with the slab held still, so by the reduced mass the stretch of a bond to one of its atoms is too low, by up to about half where that atom is much the lighter. Reactants and products are each at their lowest found, and apart, from runs that aren't among those timed here. Atoms count as bonded within 1.22 times the sum of their covalent radii plus 0.1 Å, and hollows of different stacking aren't told apart.", "search": "The learned potential PET-MAD began 18 scans and 40 guesses with the bonds half made, and refined the lowest, which it also tried at 24 other places. Another learned potential climbed from 32 copies of the lowest tops. DFT tried 1 of the lowest paths, and a lower one may exist. Moves between sites and conformers are taken to be faster than the step. One calculator jumped between all these structures, which is the likely cause of any warning on its trajectory's energy.", "known_errors": ["Against 15 barriers of small molecules on Ru, Rh, Ir and NiAl, derived from measurements (three are those of functionals that match molecular beams, one of them RPBE), the mean absolute error was 0.41 eV (46% of the mean size) in rev-vdW-DF2, 0.50 (55%) in r²SCAN+rVV10, 0.35 (39%) in optB88-vdW and 0.16 (18%) in RPBE. On average rev-vdW-DF2 put the 7 from the gas 0.56 eV (77%) too low, the 5 splittings on the surface 0.29 eV (31%) too low and the 3 recombinations 0.28 eV (22%) too high. In rev-vdW-DF2, 29 differences between them of over 0.2 eV (0.87 on average) were 58% off, and 86% had the right sign. So rev-vdW-DF2 missed our pass mark (0.2 eV and 25%, with differences under 50% off and 85% right in sign). RPBE met it. Trends between faces are barely tested. No measured case had a halogen, a precursor or a large ligand, or was on Mo or a silicide.", "A random 162 steps were searched again on PET-MAD alone, about three times as hard and from another seed. In rev-vdW-DF2 its top was over 0.1 eV lower (about 14% of a typical barrier) in 24, and that much higher in 11. Only 10 of the lower ones were converged saddles that lead to the products, and those were at most 0.5 eV lower.", "As a test of the program alone, VASP made r²SCAN+rVV10 single points on the same structures for 1099 steps of smaller fragments without spin. Its barriers differed from our DFT code's by a mean 0.004 eV (0.6% of their mean size), and by at most 0.03."], "outcome": "The top is a saddle that was converged on DFT's forces, with a negative curvature along its mode. DFT relaxations from its two sides gave the structures before and after it. Those could stop at 0.05 eV/Å, so either may be a shelf and no true minimum.", "top_above_the_reactants_eV": {"rev-vdW-DF2": 0.65, "r²SCAN+rVV10": 0.62, "optB88-vdW": 0.77, "RPBE": 0.99, "range": "0.37 eV, 49% of their mean size (0.15 eV without RPBE)"}, "reaction_energy_eV": {"rev-vdW-DF2": -0.35, "r²SCAN+rVV10": -0.48, "optB88-vdW": -0.3, "RPBE": -0.04, "range": "0.44 eV, 150% of their mean size (0.18 eV without RPBE)", "signs": "agree"}, "rates": {"about": "By transition-state theory, at kT/h over the highest in free energy of the top and the two sides, with no tunnelling, diffusion or count of equivalent paths. Where two fragments meet, a constant is per site, and is to be multiplied by both coverages. The adsorbate's atoms vibrate harmonically on a rigid slab, with imaginary modes and those under 50 cm⁻¹ raised to that, which understates the entropy of what is loosely bound.", "°C": [200, 300, 400], "forward": {"rev-vdW-DF2_zero_point_change_to_the_top_eV": -0.06, "rev-vdW-DF2_prefactor_over_the_top_at_300_°C_per_s": "3.7e+11", "log10_rate_constant_per_s": {"rev-vdW-DF2": [5.3, 6.4, 7.1], "r²SCAN+rVV10": [5.5, 6.6, 7.3], "optB88-vdW": [4.0, 5.3, 6.2], "RPBE": [1.7, 3.4, 4.6], "range": [3.8, 3.2, 2.7], "range_without_RPBE": [1.5, 1.3, 1.1]}}, "backward": {"rev-vdW-DF2_zero_point_change_to_the_top_eV": -0.01, "rev-vdW-DF2_prefactor_over_the_top_at_300_°C_per_s": "7.9e+12", "log10_rate_constant_per_s": {"rev-vdW-DF2": [2.3, 4.2, 5.5], "r²SCAN+rVV10": [1.2, 3.2, 4.7], "optB88-vdW": [1.6, 3.6, 5.0], "RPBE": [2.1, 4.0, 5.3], "range": [1.1, 1.0, 0.8], "range_without_RPBE": [1.1, 1.0, 0.8]}}}, "in_rev-vdW-DF2": {"apart": {"CH2CH*": "C to 1 Si", "CH2*": "C to 2 Si", "CH*": "C to 1 Mo and 2 Si"}, "along_the_path": {"before": {"eV_against_the_top_on_the_structures_mesh": -0.09, "parting_C1–C3_Å": 1.55, "bonded": "C to 1 Mo and 2 Si; C to 1 Mo and 1 Si"}, "top": {"eV_against_the_top_on_the_structures_mesh": 0.0, "parting_C1–C3_Å": 1.87, "bonded": "C to 1 Mo and 2 Si; C to 1 Mo and 1 Si"}, "after": {"eV_against_the_top_on_the_structures_mesh": -0.59, "parting_C1–C3_Å": 2.67, "bonded": "C to 1 Mo and 2 Si; C to 1 Mo and 1 Si"}}, "at_the_top": {"bonds_to_the_slab_Å": {"C1–Si(s)": [1.93, 1.94], "C1–Mo(s)": [2.3], "C3–Si(s)": [1.94], "C3–Mo(s)": [2.41]}, "own_bonds_Å": {"C1–H2": 1.1, "C1–C3": 1.87, "C3–H4": 1.1, "C3–H5": 1.1}, "bader_charge_e": -1.93, "bader_charges_e": {"C1": -1.37, "H2": 0.08, "C3": -0.75, "H4": 0.05, "H5": 0.05}, "work_function_eV": {"clean": 4.58, "with_it": 4.22}, "d_band_centre_of_the_bonded_atoms_when_clean_eV": -0.28, "largest_move_of_a_slab_atom_Å": 0.59, "wavenumbers_cm-1": "358i 205 335 423 525 556 684 745 959 1024 1044 1321 2955 3011 3039", "structure_Å": "C1 0.00 0.00 0.71; H2 0.37 -0.17 1.73; C3 -1.70 -0.67 1.12; H4 -1.34 -1.57 1.63; H5 -2.05 0.09 1.83; Mo(s) -1.32 -0.04 -1.18; Si(s) 1.20 -0.95 -0.46; Si(s) 0.11 1.85 0.12; Si(s) -3.14 -1.33 0.00"}}, "doubts": ["Some of these results are doubtful; see the notes after them."], "notes_on_the_results": {"doubts": ["CH* moves distant atoms of the slab by up to 0.46 Å, so its energy may include a change of the face itself.", "The top moves distant atoms of the slab by up to 0.48 Å, so its energy may include a change of the face itself."]}, "run_times": ["a search for a fragment's poses with the learned potential PET-MAD (89 atoms): 247 s on 16 vCPUs (AMD EPYC).", "a search for a step's saddles with the learned potential PET-MAD (89 atoms): 1,701 s on 16 vCPUs (AMD EPYC).", "rev-vdW-DF2 search for a saddle and its ends in our DFT code, with the learned potential PET-MAD choosing the steps (89 atoms): 411 s on 16 vCPUs (AMD EPYC).", "rev-vdW-DF2 relaxation of a slab in our DFT code (84 atoms): 23 s on 16 vCPUs (AMD EPYC).", "rev-vdW-DF2 single point on a slab in our DFT code, with a search for lower electronic states, 3 runs (84 to 89 atoms): 16 to 310 s each on 16 vCPUs (AMD EPYC).", "r²SCAN+rVV10 single point on a slab in our DFT code, with a search for lower electronic states, 2 runs (84 to 89 atoms): 92 to 182 s each on 16 vCPUs (AMD EPYC).", "optB88-vdW single point on a slab in our DFT code, with a search for lower electronic states, 2 runs (84 to 89 atoms): 29 to 58 s each on 16 vCPUs (AMD EPYC).", "RPBE single point on a slab in our DFT code, with a search for lower electronic states, 2 runs (84 to 89 atoms): 41 to 49 s each on 16 vCPUs (AMD EPYC).", "searches for saddles and their ends with a learned potential, and not DFT (89 atoms): 20 s on one shared H100.", "rev-vdW-DF2 force constants of an adsorbate by finite differences in our DFT code (89 atoms): 534 s on 16 vCPUs (AMD EPYC)."]}